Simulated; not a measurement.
{"formula": "ZnSiAs2", "space_group": "I-42d", "property": "point defect", "of": {"defect": "Si on Zn's site"}, "method": {"name": "HSE06 supercell at one k-point, with the atoms held where r²SCAN left them after a search in PBEsol, and corrected for its size", "program": "VASP 6.6.1, with our DFT code for the band gap and the permittivities, and pydefect 0.10.1 for the correction", "known_error": "This sort of defect wasn't checked systematically, but donors' levels deeper than 0.1 eV were 0.3 eV from measured ones on average, and anion vacancies' 0.5 eV."}, "notes": ["Only the nearest neighbours are listed, so longer bonds may be left out.", "The remaining notes are on the crystal's structure and ground state.", "The gap in r²SCAN is typically 20 to 30% too narrow, by our tests."], "caution": "Some of these results are doubtful; see the notes after them.", "structure": {"cell": {"a": 5.606, "c": 10.926}, "sites": [["Zn", "4a", 0, 0, 0], ["Si", "4b", 0, 0, 0.5], ["As", "8d", 0.2628, 0.25, 0.125]], "relaxed_in": "r²SCAN", "starting_structure": "a calculated one from the Materials Project"}, "values": {"host_band_gap_eV": 1.77, "stable_charges": [2, 1, 0], "transition_levels": [{"charges": "+2/+1", "above_valence_band_eV": 1.1, "below_conduction_band_eV": 0.66}, {"charges": "+1/0", "above_valence_band_eV": 1.28, "below_conduction_band_eV": 0.48}]}, "ground_state": {"method": "r²SCAN", "program": "our DFT code", "energy_above_hull_meV_per_atom": 0, "magnetic_order": "none"}, "notes_on_the_results": {"notes": ["Charges from +2 to −2 were calculated, in a supercell of 48 atoms whose images lie 10.4 Å apart. There, at one mean-value k-point, away from Γ, VASP relaxed 18 defect structures with PBEsol, and then, with r²SCAN, the best at each charge that the defect held. A relaxation stops, often at its first step in the second functional, once it is predicted to gain under 4 meV more in the first or 8 meV in the second, and that gain is counted. One that runs out of steps may have up to 50 meV left. The size correction (after Kumagai and Oba) uses a static permittivity of 12.6.", "VASP then ran HSE06 on five of the defect's structures and on the perfect cell, with the atoms held. Those are the states that were stable in r²SCAN or might become so, and the hybrid hasn't tested any other charge. The valence-band top is the perfect cell's highest level, moved by r²SCAN's step from its k-point to the true top, and the gap of 1.8 eV is HSE06's by our DFT code.", "As the Fermi level rises through the gap, the defect's charge goes from +2 to +1, then 0. (+2/+1) lies 1.10 eV above the valence-band top and 0.66 eV below the conduction-band bottom. (+1/0) lies 1.28 eV above the valence-band top and 0.48 eV below the conduction-band bottom. No negative state was found to be stable in the gap (though the crossing (0/−1) lies only 0.17 eV inside the conduction band).", "Counting from the valence-band top, the study from r²SCAN's energies, in the same gap, has (+2/+1) at 1.00 eV; (+1/0) at 1.27 eV.", "At a charge of +2, it has 4 As at 2.41 Å, where Zn had 4 As at 2.45 Å. At a charge of +1, with one unpaired electron and 60% of the atoms' spin on one Si and two As, it has 4 As at 2.43 Å, where Zn had 4 As at 2.45 Å. At a charge of 0, it has 3 As at 2.43 Å, 1 Zn at 2.87 Å and 1 Si at 2.91 Å, where Zn had 4 As at 2.45 Å, and lies 1.4 Å off the site.", "The charge +1 is stable by only 0.09 eV, which is within this method's error, so it may not be stable at all."]}, "run_times": {"this_property": ["Our DFT code, r²SCAN single point (8 atoms, 75 k-points): 4 s on 4 vCPUs (AMD EPYC).", "Our DFT code, HSE06 single point with band energies (8 atoms, 5×5×5 k-mesh, bands at 3 k-points): 44 s on 16 vCPUs (AMD EPYC).", "Our DFT code, r²SCAN single point with band energies (8 atoms, 5×5×5 k-mesh, bands at 4 k-points): 4 s on 4 vCPUs (AMD EPYC).", "Our DFT code, r²SCAN DFPT Γ-point phonons, permittivity and Born charges with their ground state (8 atoms, 147 k-points, 9×9×9 k-mesh for the density and further k-points of its own for the field's response): 49 s on 16 vCPUs (AMD EPYC).", "pydefect, finite-size charge corrections, 21 runs: 1 to 3 s each on 4 vCPUs, summing to 42 s.", "Its runs, timed or not, include those on the perfect crystal, and the semilocal search for the defect's structures."]}}